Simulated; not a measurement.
{"material": "amorphous Pr₀.₇Al₀.₃O₁.₅ on GaN", "family": "amorphous insulators on GaN and silicon carbide", "design": {"channel": "GaN", "host": "Pr", "guest": "Al", "share": 0.3, "nitrogen": 0}, "what": "one periodic stack of amorphous Pr₀.₇Al₀.₃O₁.₅ and GaN(0001), with two interfaces", "formula": "Al12Ga120Pr28H18N120O69", "method": "Quenched from the melt with the learned potential PET-MAD, and partly relaxed in r²SCAN (our DFT code) with the channel's inner planes held. The barriers use this stack's line-up, HSE06 edges for the channel, and dielectric-dependent PBE0 edges for the vibrating glass. The channel is two mirrored halves, whose backs are capped with hydrogen and face each other across a gap.", "check_against_measurements": {"summary": "Barriers for holes were compared with 18 photoemission values from three groups, mostly of simple oxides on GaN. A change of insulator within one group's values was 0.63 eV off, against 1.03 eV for predicting no change, but among the metal oxides alone it was hardly better than predicting no change. Barriers for electrons failed the same check (1.6 eV off, no better than no change), and oxynitrides, the interface's own dipole and the other properties are unchecked.", "properties": {"barrier for holes": {"bar": "missed, with an error in a change of 0.63 eV, where 0.5 was allowed and predicting no change gives 1.03", "least_change_taken_as_resolved": "0.65 eV"}}, "failed": {"barrier for electrons": "an error in a change of 1.63 eV, against a bar of 0.50 and 1.60 for predicting no change"}}, "known_limit": "Against 12 measured cases on GaN and SiC, ten of this method's conduction edges were within about 0.8 eV, as often high as low. MgO's was about 3 eV too low, and that of an oxide of Al and Ti 1.5 eV too high. So a change in the barrier for electrons between insulators was no better than predicting none. Where our DFT code holds a lanthanide's 4f shell in the core, it uses pslibrary's PAW files with an added f projector. That projector was set by agreement with VASP, so a repeat in VASP isn't wholly independent.", "caveats": ["The learned potential treated Pr as La. DFT has Pr with its 4f shell in the core, so the edges leave out any 4f levels.", "By our own rule, a cell is partly crystallised if its cations' strongest Bragg peak is over half a perfect crystal's. Glassy ones have 0.15 to 0.4 of it, and some lie between.", "The hybrid's gaps of these glasses can miss those of real films by about 2 eV either way. Silica's is 9.9 eV against a measured 8.9 (Afanas'ev and Stesmans, 2000), and MgO's barriers on GaN are 2.3 eV for holes and 0.1 for electrons, against a measured 1.2 and 2.8 (Supardan and colleagues, 2019)."], "quench_ps": 13.8, "partly_crystallised": false, "strongest_bragg_peak_of_the_cations": 0.213, "barriers_ev": {"electrons": 1.747, "holes": 0.445}, "r2scan_gap_at_one_k_point_ev": 2.199, "largest_force_left_ev_angstrom": 0.056, "structure_from_learned_potential": {"lattice_angstrom": [[9.567, 5.524, 0.0], [-9.567, 5.524, 0.0], [0.0, 0.0, 46.711]], "sites_fractional": [["Ga", 0.9997, 0.4967, 0.591], ["Ga", 0.1651, 0.8384, 0.6001], ["Ga", 0.9961, 0.9979, 0.6031], ["Ga", 0.1679, 0.3339, 0.6041], ["Ga", 0.3283, 0.6667, 0.6048], ["Ga", 0.3299, 0.169, 0.6016], ["Ga", 0.5008, 0.5048, 0.6012], ["Ga", 0.6591, 0.8333, 0.6029], ["Ga", 0.4929, 0.004, 0.6016], ["Ga", 0.6649, 0.3303, 0.5893], ["Ga", 0.8322, 0.6653, 0.6], ["Ga", 0.826, 0.1605, 0.6031], ["N", 0.1646, 0.6675, 0.5869], ["N", 0.3299, 0.004, 0.5862], ["N", 0.162, 0.1671, 0.5881], ["N", 0.3306, 0.5009, 0.5884], ["N", 0.492, 0.8339, 0.5886], ["N", 0.4996, 0.3359, 0.5864], ["N", 0.6668, 0.6699, 0.5873], ["N", 0.8289, 0.9976, 0.5881], ["N", 0.6661, 0.1638, 0.5859], ["N", 0.8329, 0.4988, 0.5846], ["N", 0.9965, 0.8335, 0.5869], ["N", 0.9967, 0.3272, 0.5882], ["Ga", 0.1704, 0.6701, 0.5444], ["Ga", 0.3335, 0.0011, 0.545], ["Ga", 0.1653, 0.1661, 0.5461], ["Ga", 0.3323, 0.5003, 0.5462], ["Ga", 0.499, 0.8328, 0.5463], ["Ga", 0.496, 0.3335, 0.5439], ["Ga", 0.6663, 0.6679, 0.5455], ["Ga", 0.8328, 0.9984, 0.5462], ["Ga", 0.6668, 0.1624, 0.5438], ["Ga", 0.8339, 0.5025, 0.5422], ["Ga", 0.0001, 0.8347, 0.5453], ["Ga", 1.0, 0.3288, 0.5448], ["N", 0.0, 0.5, 0.5314], ["N", 0.1667, 0.8333, 0.5314], ["N", 0.0, 0.0, 0.5314], ["N", 0.1667, 0.3333, 0.5314], ["N", 0.3333, 0.6667, 0.5314], ["N", 0.3333, 0.1667, 0.5314], ["N", 0.5, 0.5, 0.5314], ["N", 0.6667, 0.8333, 0.5314], ["N", 0.5, 0.0, 0.5314], ["N", 0.6667, 0.3333, 0.5314], ["N", 0.8333, 0.6667, 0.5314], ["N", 0.8333, 0.1667, 0.5314], ["Ga", 0.0, 0.5, 0.4895], ["Ga", 0.1667, 0.8333, 0.4895], ["Ga", 0.0, 0.0, 0.4895], ["Ga", 0.1667, 0.3333, 0.4895], ["Ga", 0.3333, 0.6667, 0.4895], ["Ga", 0.3333, 0.1667, 0.4895], ["Ga", 0.5, 0.5, 0.4895], ["Ga", 0.6667, 0.8333, 0.4895], ["Ga", 0.5, 0.0, 0.4895], ["Ga", 0.6667, 0.3333, 0.4895], ["Ga", 0.8333, 0.6667, 0.4895], ["Ga", 0.8333, 0.1667, 0.4895], ["N", 0.1667, 0.6667, 0.4758], ["N", 0.3333, 1.0, 0.4758], ["N", 0.1667, 0.1667, 0.4758], ["N", 0.3333, 0.5, 0.4758], ["N", 0.5, 0.8333, 0.4758], ["N", 0.5, 0.3333, 0.4758], ["N", 0.6667, 0.6667, 0.4758], ["N", 0.8333, 1.0, 0.4758], ["N", 0.6667, 0.1667, 0.4758], ["N", 0.8333, 0.5, 0.4758], ["N", 0.0, 0.8333, 0.4758], ["N", 1.0, 0.3333, 0.4758], ["Ga", 0.1667, 0.6667, 0.4339], ["Ga", 0.3333, 1.0, 0.4339], ["Ga", 0.1667, 0.1667, 0.4339], ["Ga", 0.3333, 0.5, 0.4339], ["Ga", 0.5, 0.8333, 0.4339], ["Ga", 0.5, 0.3333, 0.4339], ["Ga", 0.6667, 0.6667, 0.4339], ["Ga", 0.8333, 1.0, 0.4339], ["Ga", 0.6667, 0.1667, 0.4339], ["Ga", 0.8333, 0.5, 0.4339], ["Ga", 0.0, 0.8333, 0.4339], ["Ga", 1.0, 0.3333, 0.4339], ["N", 0.0, 0.5, 0.4202], ["N", 0.1667, 0.8333, 0.4202], ["N", 0.0, 0.0, 0.4202], ["N", 0.1667, 0.3333, 0.4202], ["N", 0.3333, 0.6667, 0.4202], ["N", 0.3333, 0.1667, 0.4202], ["N", 0.5, 0.5, 0.4202], ["N", 0.6667, 0.8333, 0.4202], ["N", 0.5, 0.0, 0.4202], ["N", 0.6667, 0.3333, 0.4202], ["N", 0.8333, 0.6667, 0.4202], ["N", 0.8333, 0.1667, 0.4202], ["Ga", 0.0, 0.5, 0.3783], ["Ga", 0.1667, 0.8333, 0.3783], ["Ga", 0.0, 0.0, 0.3783], ["Ga", 0.1667, 0.3333, 0.3783], ["Ga", 0.3333, 0.6667, 0.3783], ["Ga", 0.3333, 0.1667, 0.3783], ["Ga", 0.5, 0.5, 0.3783], ["Ga", 0.6667, 0.8333, 0.3783], ["Ga", 0.5, 0.0, 0.3783], ["Ga", 0.6667, 0.3333, 0.3783], ["Ga", 0.8333, 0.6667, 0.3783], ["Ga", 0.8333, 0.1667, 0.3783], ["N", 0.1667, 0.6667, 0.3646], ["N", 0.3333, 1.0, 0.3646], ["N", 0.1667, 0.1667, 0.3646], ["N", 0.3333, 0.5, 0.3646], ["N", 0.5, 0.8333, 0.3646], ["N", 0.5, 0.3333, 0.3646], ["N", 0.6667, 0.6667, 0.3646], ["N", 0.8333, 1.0, 0.3646], ["N", 0.6667, 0.1667, 0.3646], ["N", 0.8333, 0.5, 0.3646], ["N", 0.0, 0.8333, 0.3646], ["N", 1.0, 0.3333, 0.3646], ["H", 0.3333, 1.0, 0.3427], ["H", 0.1667, 0.1667, 0.3427], ["H", 0.3333, 0.5, 0.3427], ["H", 0.5, 0.8333, 0.3427], ["H", 0.6667, 0.6667, 0.3427], ["H", 0.6667, 0.1667, 0.3427], ["H", 0.8333, 0.5, 0.3427], ["H", 0.0, 0.8333, 0.3427], ["H", 1.0, 0.3333, 0.3427], ["Ga", 0.9981, 0.5016, 0.9977], ["Ga", 0.1656, 0.8377, 0.9996], ["Ga", 0.9989, 0.001, 0.0018], ["Ga", 0.1699, 0.3311, 0.0123], ["Ga", 0.3305, 0.6627, 0.998], ["Ga", 0.3383, 0.1675, 0.0019], ["Ga", 0.5085, 0.5034, 0.9991], ["Ga", 0.6691, 0.8324, 0.9988], ["Ga", 0.5, 0.9945, 0.9995], ["Ga", 0.6651, 0.3289, 0.9983], ["Ga", 0.8323, 0.6647, 0.0006], ["Ga", 0.8346, 0.165, 0.9979], ["N", 0.1654, 0.6682, 0.0122], ["N", 0.3354, 0.9993, 0.0141], ["N", 0.1713, 0.1642, 0.0161], ["N", 0.3385, 0.5002, 0.0141], ["N", 0.499, 0.8278, 0.0125], ["N", 0.5023, 0.3346, 0.0136], ["N", 0.6681, 0.6687, 0.0146], ["N", 0.832, 0.0003, 0.0137], ["N", 0.6682, 0.1636, 0.0129], ["N", 0.8313, 0.4947, 0.013], ["N", 0.9983, 0.8336, 0.0145], ["N", 0.0019, 0.3349, 0.0135], ["Ga", 0.1664, 0.6669, 0.0546], ["Ga", 0.3337, 0.9991, 0.0557], ["Ga", 0.1673, 0.1631, 0.0579], ["Ga", 0.3383, 0.5043, 0.0567], ["Ga", 0.5005, 0.833, 0.0548], ["Ga", 0.5012, 0.3342, 0.0555], ["Ga", 0.6675, 0.6677, 0.0557], ["Ga", 0.8323, 0.9998, 0.0554], ["Ga", 0.6666, 0.1663, 0.0548], ["Ga", 0.8327, 0.499, 0.055], ["Ga", 0.9997, 0.8326, 0.0558], ["Ga", 0.9961, 0.3336, 0.0563], ["N", 0.0, 0.5, 0.0693], ["N", 0.1667, 0.8333, 0.0693], ["N", 0.0, 0.0, 0.0693], ["N", 0.1667, 0.3333, 0.0693], ["N", 0.3333, 0.6667, 0.0693], ["N", 0.3333, 0.1667, 0.0693], ["N", 0.5, 0.5, 0.0693], ["N", 0.6667, 0.8333, 0.0693], ["N", 0.5, 0.0, 0.0693], ["N", 0.6667, 0.3333, 0.0693], ["N", 0.8333, 0.6667, 0.0693], ["N", 0.8333, 0.1667, 0.0693], ["Ga", 0.0, 0.5, 0.1112], ["Ga", 0.1667, 0.8333, 0.1112], ["Ga", 0.0, 0.0, 0.1112], ["Ga", 0.1667, 0.3333, 0.1112], ["Ga", 0.3333, 0.6667, 0.1112], ["Ga", 0.3333, 0.1667, 0.1112], ["Ga", 0.5, 0.5, 0.1112], ["Ga", 0.6667, 0.8333, 0.1112], ["Ga", 0.5, 0.0, 0.1112], ["Ga", 0.6667, 0.3333, 0.1112], ["Ga", 0.8333, 0.6667, 0.1112], ["Ga", 0.8333, 0.1667, 0.1112], ["N", 0.1667, 0.6667, 0.1249], ["N", 0.3333, 1.0, 0.1249], ["N", 0.1667, 0.1667, 0.1249], ["N", 0.3333, 0.5, 0.1249], ["N", 0.5, 0.8333, 0.1249], ["N", 0.5, 0.3333, 0.1249], ["N", 0.6667, 0.6667, 0.1249], ["N", 0.8333, 1.0, 0.1249], ["N", 0.6667, 0.1667, 0.1249], ["N", 0.8333, 0.5, 0.1249], ["N", 0.0, 0.8333, 0.1249], ["N", 1.0, 0.3333, 0.1249], ["Ga", 0.1667, 0.6667, 0.1668], ["Ga", 0.3333, 1.0, 0.1668], ["Ga", 0.1667, 0.1667, 0.1668], ["Ga", 0.3333, 0.5, 0.1668], ["Ga", 0.5, 0.8333, 0.1668], ["Ga", 0.5, 0.3333, 0.1668], ["Ga", 0.6667, 0.6667, 0.1668], ["Ga", 0.8333, 1.0, 0.1668], ["Ga", 0.6667, 0.1667, 0.1668], ["Ga", 0.8333, 0.5, 0.1668], ["Ga", 0.0, 0.8333, 0.1668], ["Ga", 1.0, 0.3333, 0.1668], ["N", 0.0, 0.5, 0.1805], ["N", 0.1667, 0.8333, 0.1805], ["N", 0.0, 0.0, 0.1805], ["N", 0.1667, 0.3333, 0.1805], ["N", 0.3333, 0.6667, 0.1805], ["N", 0.3333, 0.1667, 0.1805], ["N", 0.5, 0.5, 0.1805], ["N", 0.6667, 0.8333, 0.1805], ["N", 0.5, 0.0, 0.1805], ["N", 0.6667, 0.3333, 0.1805], ["N", 0.8333, 0.6667, 0.1805], ["N", 0.8333, 0.1667, 0.1805], ["Ga", 0.0, 0.5, 0.2224], ["Ga", 0.1667, 0.8333, 0.2224], ["Ga", 0.0, 0.0, 0.2224], ["Ga", 0.1667, 0.3333, 0.2224], ["Ga", 0.3333, 0.6667, 0.2224], ["Ga", 0.3333, 0.1667, 0.2224], ["Ga", 0.5, 0.5, 0.2224], ["Ga", 0.6667, 0.8333, 0.2224], ["Ga", 0.5, 0.0, 0.2224], ["Ga", 0.6667, 0.3333, 0.2224], ["Ga", 0.8333, 0.6667, 0.2224], ["Ga", 0.8333, 0.1667, 0.2224], ["N", 0.1667, 0.6667, 0.2361], ["N", 0.3333, 1.0, 0.2361], ["N", 0.1667, 0.1667, 0.2361], ["N", 0.3333, 0.5, 0.2361], ["N", 0.5, 0.8333, 0.2361], ["N", 0.5, 0.3333, 0.2361], ["N", 0.6667, 0.6667, 0.2361], ["N", 0.8333, 1.0, 0.2361], ["N", 0.6667, 0.1667, 0.2361], ["N", 0.8333, 0.5, 0.2361], ["N", 0.0, 0.8333, 0.2361], ["N", 1.0, 0.3333, 0.2361], ["H", 0.3333, 1.0, 0.2579], ["H", 0.1667, 0.1667, 0.2579], ["H", 0.3333, 0.5, 0.2579], ["H", 0.5, 0.8333, 0.2579], ["H", 0.6667, 0.6667, 0.2579], ["H", 0.6667, 0.1667, 0.2579], ["H", 0.8333, 0.5, 0.2579], ["H", 0.0, 0.8333, 0.2579], ["H", 1.0, 0.3333, 0.2579], ["Pr", 0.3567, 0.5094, 0.6706], ["O", 0.1667, 0.0499, 0.7266], ["O", 0.8475, 0.7931, 0.9175], ["O", 0.9307, 0.1469, 0.7916], ["O", 0.3719, 0.2076, 0.769], ["O", 0.3366, 0.155, 0.9604], ["O", 0.357, 0.4436, 0.8323], ["Pr", 0.7975, 0.0118, 0.7419], ["Pr", 0.0322, 0.6235, 0.6613], ["Pr", 0.3308, 0.5726, 0.7636], ["Al", 0.0291, 0.2893, 0.769], ["O", 0.658, 0.6282, 0.8003], ["Pr", 0.5909, 0.3388, 0.6582], ["O", 0.0126, 0.672, 0.8086], ["O", 0.809, 0.1453, 0.6422], ["O", 0.7977, 0.4006, 0.8068], ["O", 0.9873, 0.7849, 0.6887], ["Pr", 0.8567, 0.1064, 0.8411], ["O", 0.5444, 0.541, 0.7507], ["Pr", 0.1336, 0.383, 0.9469], ["Pr", 0.6107, 0.3956, 0.7857], ["O", 0.7346, 0.6301, 0.8556], ["O", 0.1694, 0.8371, 0.6387], ["O", 0.6188, 0.526, 0.6921], ["Al", 0.2592, 0.2179, 0.7419], ["O", 0.9961, 0.488, 0.9581], ["O", 0.3878, 0.7207, 0.8044], ["Al", 0.5318, 0.4293, 0.7219], ["O", 0.3478, 0.1987, 0.6399], ["O", 0.8657, 0.1808, 0.9594], ["O", 0.5426, 0.5248, 0.9607], ["O", 0.8763, 0.5544, 0.7566], ["O", 0.515, 0.5043, 0.64], ["O", 0.4729, 0.1801, 0.6916], ["O", 0.2917, 0.3908, 0.9136], ["O", 0.346, 0.6333, 0.7168], ["O", 0.1479, 0.8694, 0.9613], ["Pr", 0.8759, 0.0208, 0.9238], ["Pr", 0.0214, 0.7892, 0.735], ["Al", 0.2441, 0.7203, 0.8745], ["O", 0.5009, 0.0048, 0.788], ["O", 0.613, 0.3403, 0.7386], ["Pr", 0.4653, 0.7843, 0.9254], ["O", 0.884, 0.9157, 0.8617], ["Al", 0.5449, 0.8765, 0.795], ["O", 0.5865, 0.6398, 0.911], ["O", 0.0644, 0.459, 0.7784], ["O", 0.9982, 0.7527, 0.8759], ["O", 0.8058, 0.4776, 0.9047], ["Pr", 0.5, 0.4051, 0.9182], ["Pr", 0.5858, 0.9715, 0.6718], ["O", 0.6606, 0.9049, 0.8234], ["Pr", 0.7746, 0.7507, 0.6682], ["Pr", 0.8704, 0.4984, 0.8562], ["O", 0.1982, 0.3085, 0.7655], ["Al", 0.8409, 0.7585, 0.8808], ["O", 0.3806, 0.6769, 0.876], ["O", 0.4999, 0.1675, 0.9103], ["O", 0.6719, 0.0081, 0.9037], ["O", 0.038, 0.057, 0.9643], ["Pr", 0.9768, 0.1551, 0.6698], ["O", 0.4827, 0.986, 0.96], ["O", 0.8242, 0.6588, 0.962], ["Al", 0.2607, 0.7308, 0.7169], ["O", 0.2419, 0.7631, 0.9105], ["Pr", 0.2487, 0.0169, 0.6713], ["O", 0.39, 0.1708, 0.8456], ["Pr", 0.2555, 0.8485, 0.8037], ["O", 0.5036, 0.0547, 0.639], ["O", 0.6387, 0.8249, 0.6422], ["O", 0.8281, 0.4038, 0.6754], ["Pr", 0.0064, 0.679, 0.9283], ["O", 0.9905, 0.9924, 0.6428], ["Al", 0.6997, 0.6895, 0.943], ["O", 0.6266, 0.2875, 0.9597], ["O", 0.9592, 0.2494, 0.7339], ["O", 0.2971, 0.6455, 0.6435], ["O", 0.101, 0.5578, 0.8637], ["O", 0.5884, 0.8077, 0.7645], ["Pr", 0.1929, 0.4083, 0.8715], ["O", 0.9996, 0.2891, 0.9075], ["Pr", 0.1576, 0.9984, 0.8683], ["Pr", 0.2489, 0.2184, 0.8124], ["O", 0.7615, 0.2419, 0.8624], ["O", 0.6835, 0.8302, 0.9589], ["O", 0.1304, 0.0432, 0.9132], ["O", 0.3135, 0.6213, 0.96], ["O", 0.8358, 0.6234, 0.6376], ["Pr", 0.4551, 0.0721, 0.7368], ["O", 0.083, 0.614, 0.7088], ["O", 0.247, 0.7944, 0.7518], ["O", 0.1231, 0.9642, 0.8142], ["O", 0.7986, 0.9555, 0.6951], ["O", 0.3494, 0.8877, 0.6975], ["Pr", 0.8913, 0.7978, 0.8149], ["O", 0.8411, 0.8163, 0.7602], ["O", 0.0952, 0.1878, 0.85], ["O", 0.1582, 0.3367, 0.6439], ["Al", 0.1637, 0.0258, 0.9483], ["Pr", 0.5236, 0.0861, 0.8655], ["Pr", 0.5339, 0.6621, 0.8441], ["O", 0.6624, 0.0959, 0.7213], ["Al", 0.6641, 0.6995, 0.7664], ["O", 0.3494, 0.3438, 0.7149], ["Pr", 0.7794, 0.2704, 0.9207], ["Al", 0.9474, 0.5203, 0.7872], ["O", 0.2988, 0.8736, 0.8538], ["Pr", 0.8396, 0.3765, 0.7214], ["Al", 0.4783, 0.1315, 0.9472]]}, "structure_after_r2scan": {"lattice_angstrom": [[9.567, 5.524, 0.0], [-9.567, 5.524, 0.0], [0.0, 0.0, 46.711]], "sites_fractional": [["Ga", 1.0, 0.4976, 0.592], ["Ga", 0.1661, 0.8401, 0.6003], ["Ga", 0.9958, 0.9986, 0.6034], ["Ga", 0.1693, 0.3345, 0.6049], ["Ga", 0.3255, 0.6658, 0.6051], ["Ga", 0.3307, 0.1691, 0.6023], ["Ga", 0.5002, 0.5056, 0.6012], ["Ga", 0.6574, 0.8342, 0.6039], ["Ga", 0.493, 0.0041, 0.602], ["Ga", 0.6646, 0.3298, 0.5901], ["Ga", 0.8322, 0.6675, 0.6004], ["Ga", 0.8269, 0.1617, 0.6036], ["N", 0.1639, 0.6685, 0.5868], ["N", 0.331, 0.0053, 0.5861], ["N", 0.1626, 0.1675, 0.5883], ["N", 0.3299, 0.5014, 0.5883], ["N", 0.4907, 0.8334, 0.5888], ["N", 0.5, 0.3368, 0.5865], ["N", 0.6666, 0.6717, 0.5874], ["N", 0.828, 0.9981, 0.5883], ["N", 0.667, 0.1642, 0.5859], ["N", 0.8326, 0.4994, 0.585], ["N", 0.9969, 0.8348, 0.5868], ["N", 0.998, 0.3286, 0.5884], ["Ga", 0.1701, 0.67, 0.5447], ["Ga", 0.3336, 0.0014, 0.5453], ["Ga", 0.1653, 0.1662, 0.5465], ["Ga", 0.3319, 0.5003, 0.5465], ["Ga", 0.4988, 0.8327, 0.5467], ["Ga", 0.4962, 0.3336, 0.5443], ["Ga", 0.6664, 0.6684, 0.5459], ["Ga", 0.8325, 0.9982, 0.5466], ["Ga", 0.6668, 0.1625, 0.5442], ["Ga", 0.8339, 0.5025, 0.5428], ["Ga", 0.0001, 0.835, 0.5456], ["Ga", 0.0002, 0.329, 0.5453], ["N", 0.0, 0.5, 0.5314], ["N", 0.1667, 0.8333, 0.5314], ["N", 0.0, 0.0, 0.5314], ["N", 0.1667, 0.3333, 0.5314], ["N", 0.3333, 0.6667, 0.5314], ["N", 0.3333, 0.1667, 0.5314], ["N", 0.5, 0.5, 0.5314], ["N", 0.6667, 0.8333, 0.5314], ["N", 0.5, 0.0, 0.5314], ["N", 0.6667, 0.3333, 0.5314], ["N", 0.8333, 0.6667, 0.5314], ["N", 0.8333, 0.1667, 0.5314], ["Ga", 0.0, 0.5, 0.4895], ["Ga", 0.1667, 0.8333, 0.4895], ["Ga", 0.0, 0.0, 0.4895], ["Ga", 0.1667, 0.3333, 0.4895], ["Ga", 0.3333, 0.6667, 0.4895], ["Ga", 0.3333, 0.1667, 0.4895], ["Ga", 0.5, 0.5, 0.4895], ["Ga", 0.6667, 0.8333, 0.4895], ["Ga", 0.5, 0.0, 0.4895], ["Ga", 0.6667, 0.3333, 0.4895], ["Ga", 0.8333, 0.6667, 0.4895], ["Ga", 0.8333, 0.1667, 0.4895], ["N", 0.1667, 0.6667, 0.4758], ["N", 0.3333, 1.0, 0.4758], ["N", 0.1667, 0.1667, 0.4758], ["N", 0.3333, 0.5, 0.4758], ["N", 0.5, 0.8333, 0.4758], ["N", 0.5, 0.3333, 0.4758], ["N", 0.6667, 0.6667, 0.4758], ["N", 0.8333, 1.0, 0.4758], ["N", 0.6667, 0.1667, 0.4758], ["N", 0.8333, 0.5, 0.4758], ["N", 0.0, 0.8333, 0.4758], ["N", 1.0, 0.3333, 0.4758], ["Ga", 0.1667, 0.6667, 0.4339], ["Ga", 0.3333, 1.0, 0.4339], ["Ga", 0.1667, 0.1667, 0.4339], ["Ga", 0.3333, 0.5, 0.4339], ["Ga", 0.5, 0.8333, 0.4339], ["Ga", 0.5, 0.3333, 0.4339], ["Ga", 0.6667, 0.6667, 0.4339], ["Ga", 0.8333, 1.0, 0.4339], ["Ga", 0.6667, 0.1667, 0.4339], ["Ga", 0.8333, 0.5, 0.4339], ["Ga", 0.0, 0.8333, 0.4339], ["Ga", 1.0, 0.3333, 0.4339], ["N", 0.0, 0.5, 0.4202], ["N", 0.1667, 0.8333, 0.4202], ["N", 0.0, 0.0, 0.4202], ["N", 0.1667, 0.3333, 0.4202], ["N", 0.3333, 0.6667, 0.4202], ["N", 0.3333, 0.1667, 0.4202], ["N", 0.5, 0.5, 0.4202], ["N", 0.6667, 0.8333, 0.4202], ["N", 0.5, 0.0, 0.4202], ["N", 0.6667, 0.3333, 0.4202], ["N", 0.8333, 0.6667, 0.4202], ["N", 0.8333, 0.1667, 0.4202], ["Ga", 0.0, 0.5, 0.3783], ["Ga", 0.1667, 0.8333, 0.3783], ["Ga", 0.0, 0.0, 0.3783], ["Ga", 0.1667, 0.3333, 0.3783], ["Ga", 0.3333, 0.6667, 0.3783], ["Ga", 0.3333, 0.1667, 0.3783], ["Ga", 0.5, 0.5, 0.3783], ["Ga", 0.6667, 0.8333, 0.3783], ["Ga", 0.5, 0.0, 0.3783], ["Ga", 0.6667, 0.3333, 0.3783], ["Ga", 0.8333, 0.6667, 0.3783], ["Ga", 0.8333, 0.1667, 0.3783], ["N", 0.1667, 0.6667, 0.3646], ["N", 0.3333, 1.0, 0.3646], ["N", 0.1667, 0.1667, 0.3646], ["N", 0.3333, 0.5, 0.3646], ["N", 0.5, 0.8333, 0.3646], ["N", 0.5, 0.3333, 0.3646], ["N", 0.6667, 0.6667, 0.3646], ["N", 0.8333, 1.0, 0.3646], ["N", 0.6667, 0.1667, 0.3646], ["N", 0.8333, 0.5, 0.3646], ["N", 0.0, 0.8333, 0.3646], ["N", 1.0, 0.3333, 0.3646], ["H", 0.3333, 1.0, 0.3427], ["H", 0.1667, 0.1667, 0.3427], ["H", 0.3333, 0.5, 0.3427], ["H", 0.5, 0.8333, 0.3427], ["H", 0.6667, 0.6667, 0.3427], ["H", 0.6667, 0.1667, 0.3427], ["H", 0.8333, 0.5, 0.3427], ["H", 0.0, 0.8333, 0.3427], ["H", 1.0, 0.3333, 0.3427], ["Ga", 0.9997, 0.5026, 0.9966], ["Ga", 0.1667, 0.839, 0.9989], ["Ga", 0.0007, 0.0027, 0.001], ["Ga", 0.1722, 0.3325, 0.0121], ["Ga", 0.3312, 0.6616, 0.9974], ["Ga", 0.3402, 0.168, 0.0013], ["Ga", 0.5108, 0.5042, 0.9988], ["Ga", 0.6707, 0.8322, 0.998], ["Ga", 0.5007, 0.9936, 0.9993], ["Ga", 0.6668, 0.3289, 0.998], ["Ga", 0.8342, 0.6659, 0.9999], ["Ga", 0.8352, 0.1651, 0.9974], ["N", 0.1666, 0.6692, 0.0118], ["N", 0.3365, 0.0, 0.0139], ["N", 0.1733, 0.1651, 0.0158], ["N", 0.341, 0.5007, 0.0142], ["N", 0.5004, 0.8273, 0.0123], ["N", 0.504, 0.3347, 0.0135], ["N", 0.6705, 0.6696, 0.0144], ["N", 0.8335, 0.0007, 0.0133], ["N", 0.6691, 0.1632, 0.0129], ["N", 0.8331, 0.4955, 0.0126], ["N", 0.9998, 0.8353, 0.0141], ["N", 0.0037, 0.3358, 0.013], ["Ga", 0.1664, 0.6672, 0.0541], ["Ga", 0.3337, 0.9991, 0.0554], ["Ga", 0.1675, 0.1631, 0.0575], ["Ga", 0.3387, 0.5046, 0.0564], ["Ga", 0.5007, 0.8328, 0.0544], ["Ga", 0.5013, 0.3342, 0.0551], ["Ga", 0.6679, 0.668, 0.0553], ["Ga", 0.8323, 0.9997, 0.0549], ["Ga", 0.6666, 0.1661, 0.0546], ["Ga", 0.8328, 0.4992, 0.0546], ["Ga", 0.9997, 0.8328, 0.0554], ["Ga", 0.9961, 0.3338, 0.0559], ["N", 0.0, 0.5, 0.0693], ["N", 0.1667, 0.8333, 0.0693], ["N", 0.0, 0.0, 0.0693], ["N", 0.1667, 0.3333, 0.0693], ["N", 0.3333, 0.6667, 0.0693], ["N", 0.3333, 0.1667, 0.0693], ["N", 0.5, 0.5, 0.0693], ["N", 0.6667, 0.8333, 0.0693], ["N", 0.5, 0.0, 0.0693], ["N", 0.6667, 0.3333, 0.0693], ["N", 0.8333, 0.6667, 0.0693], ["N", 0.8333, 0.1667, 0.0693], ["Ga", 0.0, 0.5, 0.1112], ["Ga", 0.1667, 0.8333, 0.1112], ["Ga", 0.0, 0.0, 0.1112], ["Ga", 0.1667, 0.3333, 0.1112], ["Ga", 0.3333, 0.6667, 0.1112], ["Ga", 0.3333, 0.1667, 0.1112], ["Ga", 0.5, 0.5, 0.1112], ["Ga", 0.6667, 0.8333, 0.1112], ["Ga", 0.5, 0.0, 0.1112], ["Ga", 0.6667, 0.3333, 0.1112], ["Ga", 0.8333, 0.6667, 0.1112], ["Ga", 0.8333, 0.1667, 0.1112], ["N", 0.1667, 0.6667, 0.1249], ["N", 0.3333, 1.0, 0.1249], ["N", 0.1667, 0.1667, 0.1249], ["N", 0.3333, 0.5, 0.1249], ["N", 0.5, 0.8333, 0.1249], ["N", 0.5, 0.3333, 0.1249], ["N", 0.6667, 0.6667, 0.1249], ["N", 0.8333, 1.0, 0.1249], ["N", 0.6667, 0.1667, 0.1249], ["N", 0.8333, 0.5, 0.1249], ["N", 0.0, 0.8333, 0.1249], ["N", 1.0, 0.3333, 0.1249], ["Ga", 0.1667, 0.6667, 0.1668], ["Ga", 0.3333, 1.0, 0.1668], ["Ga", 0.1667, 0.1667, 0.1668], ["Ga", 0.3333, 0.5, 0.1668], ["Ga", 0.5, 0.8333, 0.1668], ["Ga", 0.5, 0.3333, 0.1668], ["Ga", 0.6667, 0.6667, 0.1668], ["Ga", 0.8333, 1.0, 0.1668], ["Ga", 0.6667, 0.1667, 0.1668], ["Ga", 0.8333, 0.5, 0.1668], ["Ga", 0.0, 0.8333, 0.1668], ["Ga", 1.0, 0.3333, 0.1668], ["N", 0.0, 0.5, 0.1805], ["N", 0.1667, 0.8333, 0.1805], ["N", 0.0, 0.0, 0.1805], ["N", 0.1667, 0.3333, 0.1805], ["N", 0.3333, 0.6667, 0.1805], ["N", 0.3333, 0.1667, 0.1805], ["N", 0.5, 0.5, 0.1805], ["N", 0.6667, 0.8333, 0.1805], ["N", 0.5, 0.0, 0.1805], ["N", 0.6667, 0.3333, 0.1805], ["N", 0.8333, 0.6667, 0.1805], ["N", 0.8333, 0.1667, 0.1805], ["Ga", 0.0, 0.5, 0.2224], ["Ga", 0.1667, 0.8333, 0.2224], ["Ga", 0.0, 0.0, 0.2224], ["Ga", 0.1667, 0.3333, 0.2224], ["Ga", 0.3333, 0.6667, 0.2224], ["Ga", 0.3333, 0.1667, 0.2224], ["Ga", 0.5, 0.5, 0.2224], ["Ga", 0.6667, 0.8333, 0.2224], ["Ga", 0.5, 0.0, 0.2224], ["Ga", 0.6667, 0.3333, 0.2224], ["Ga", 0.8333, 0.6667, 0.2224], ["Ga", 0.8333, 0.1667, 0.2224], ["N", 0.1667, 0.6667, 0.2361], ["N", 0.3333, 1.0, 0.2361], ["N", 0.1667, 0.1667, 0.2361], ["N", 0.3333, 0.5, 0.2361], ["N", 0.5, 0.8333, 0.2361], ["N", 0.5, 0.3333, 0.2361], ["N", 0.6667, 0.6667, 0.2361], ["N", 0.8333, 1.0, 0.2361], ["N", 0.6667, 0.1667, 0.2361], ["N", 0.8333, 0.5, 0.2361], ["N", 0.0, 0.8333, 0.2361], ["N", 1.0, 0.3333, 0.2361], ["H", 0.3333, 1.0, 0.2579], ["H", 0.1667, 0.1667, 0.2579], ["H", 0.3333, 0.5, 0.2579], ["H", 0.5, 0.8333, 0.2579], ["H", 0.6667, 0.6667, 0.2579], ["H", 0.6667, 0.1667, 0.2579], ["H", 0.8333, 0.5, 0.2579], ["H", 0.0, 0.8333, 0.2579], ["H", 1.0, 0.3333, 0.2579], ["Pr", 0.3563, 0.5134, 0.6711], ["O", 0.2016, 0.0559, 0.7283], ["O", 0.8521, 0.7949, 0.9164], ["O", 0.9174, 0.1536, 0.7872], ["O", 0.3979, 0.2287, 0.7698], ["O", 0.3402, 0.1556, 0.9598], ["O", 0.3754, 0.4511, 0.8353], ["Pr", 0.8001, 0.021, 0.7425], ["Pr", 0.0322, 0.6353, 0.6628], ["Pr", 0.3415, 0.5723, 0.7641], ["Al", 0.0388, 0.2935, 0.7663], ["O", 0.6691, 0.6389, 0.8003], ["Pr", 0.5939, 0.3515, 0.6593], ["O", 0.0267, 0.6786, 0.8075], ["O", 0.8135, 0.1539, 0.6427], ["O", 0.8152, 0.4064, 0.8071], ["O", 0.9943, 0.7999, 0.6891], ["Pr", 0.8667, 0.1158, 0.8377], ["O", 0.5584, 0.5555, 0.7505], ["Pr", 0.1273, 0.3732, 0.9467], ["Pr", 0.6395, 0.4174, 0.783], ["O", 0.7503, 0.6357, 0.8545], ["O", 0.1745, 0.8435, 0.6385], ["O", 0.617, 0.5389, 0.6911], ["Al", 0.2758, 0.2258, 0.7433], ["O", 0.9977, 0.4896, 0.9571], ["O", 0.3931, 0.7211, 0.8036], ["Al", 0.5405, 0.4432, 0.7217], ["O", 0.3501, 0.2014, 0.6402], ["O", 0.8668, 0.1812, 0.959], ["O", 0.5509, 0.5253, 0.9607], ["O", 0.8787, 0.5548, 0.7572], ["O", 0.5114, 0.5069, 0.6397], ["O", 0.4841, 0.1799, 0.6909], ["O", 0.2927, 0.3883, 0.9144], ["O", 0.3474, 0.6345, 0.7174], ["O", 0.1468, 0.8719, 0.9609], ["Pr", 0.8763, 0.0209, 0.9231], ["Pr", 0.0324, 0.7962, 0.736], ["Al", 0.2494, 0.7196, 0.8747], ["O", 0.5047, 0.0056, 0.7867], ["O", 0.6241, 0.3528, 0.7355], ["Pr", 0.466, 0.7765, 0.925], ["O", 0.8964, 0.92, 0.8599], ["Al", 0.5493, 0.879, 0.7953], ["O", 0.5901, 0.6368, 0.9102], ["O", 0.0762, 0.4647, 0.7753], ["O", 0.0095, 0.7545, 0.8758], ["O", 0.8117, 0.4808, 0.9043], ["Pr", 0.5, 0.4007, 0.919], ["Pr", 0.5965, 0.992, 0.6737], ["O", 0.6604, 0.9107, 0.8247], ["Pr", 0.7786, 0.7626, 0.669], ["Pr", 0.8782, 0.499, 0.856], ["O", 0.2055, 0.3065, 0.7669], ["Al", 0.8545, 0.7644, 0.8797], ["O", 0.3881, 0.6797, 0.8765], ["O", 0.5099, 0.1707, 0.9105], ["O", 0.6654, 0.0047, 0.9045], ["O", 0.0431, 0.0656, 0.9638], ["Pr", 0.9787, 0.1572, 0.6705], ["O", 0.481, 0.9811, 0.96], ["O", 0.8313, 0.6632, 0.9614], ["Al", 0.2672, 0.7367, 0.7178], ["O", 0.2463, 0.7619, 0.9108], ["Pr", 0.2625, 0.0202, 0.6722], ["O", 0.396, 0.1682, 0.8487], ["Pr", 0.2664, 0.8566, 0.804], ["O", 0.5054, 0.0598, 0.6386], ["O", 0.6354, 0.83, 0.643], ["O", 0.8293, 0.4133, 0.6751], ["Pr", 0.0101, 0.6812, 0.9273], ["O", 0.9853, 0.9914, 0.6428], ["Al", 0.705, 0.6895, 0.9419], ["O", 0.6301, 0.2841, 0.9597], ["O", 0.9769, 0.2546, 0.7302], ["O", 0.281, 0.6365, 0.6431], ["O", 0.1072, 0.5558, 0.864], ["O", 0.6, 0.8184, 0.7646], ["Pr", 0.2017, 0.4091, 0.8716], ["O", 0.9973, 0.2768, 0.9068], ["Pr", 0.1668, 0.9994, 0.8675], ["Pr", 0.28, 0.2307, 0.8143], ["O", 0.7712, 0.242, 0.8621], ["O", 0.6868, 0.8295, 0.9581], ["O", 0.131, 0.0445, 0.9125], ["O", 0.3146, 0.6134, 0.9601], ["O", 0.8356, 0.6302, 0.638], ["Pr", 0.4585, 0.0785, 0.738], ["O", 0.0875, 0.6245, 0.7097], ["O", 0.252, 0.8071, 0.7516], ["O", 0.1401, 0.9764, 0.8135], ["O", 0.8004, 0.9596, 0.6954], ["O", 0.3623, 0.8924, 0.6979], ["Pr", 0.906, 0.8021, 0.8148], ["O", 0.8557, 0.8283, 0.7607], ["O", 0.1042, 0.1974, 0.8466], ["O", 0.1629, 0.3363, 0.6445], ["Al", 0.1653, 0.0291, 0.9474], ["Pr", 0.5326, 0.0784, 0.8672], ["Pr", 0.55, 0.6695, 0.8455], ["O", 0.6734, 0.1117, 0.7216], ["Al", 0.6775, 0.713, 0.7668], ["O", 0.3572, 0.3519, 0.7158], ["Pr", 0.7825, 0.2728, 0.9203], ["Al", 0.9615, 0.5251, 0.7867], ["O", 0.3057, 0.8741, 0.8542], ["Pr", 0.8468, 0.3792, 0.7211], ["Al", 0.4817, 0.1286, 0.947]]}, "definitions": "The barrier for holes is the channel's valence edge less the insulator's, and that for electrons is the insulator's conduction edge less the channel's. By our own rule, the glass's valence edge passes over one filled level for every 20 anions, which in oxides usually puts it 0.2 to 0.7 eV under the highest, and with nitrogen can put it further. Its conduction edge passes over up to as many empty levels that are spread over fewer than ten atoms.", "run_times": ["r²SCAN and HSE06 on the channel's crystal in our DFT code (4 atoms): 11 s on 16 vCPUs (Intel Xeon).", "melt, quench and vibrations of the glass with PET-MAD, 6 runs (100 atoms): 1,704 to 2,248 s each on 4 vCPUs (AMD EPYC).", "r²SCAN relaxation of the glass in our DFT code, 6 runs (100 atoms): 174 to 504 s each on 16 vCPUs (AMD EPYC).", "levels of the glass in our DFT code, once with HSE06 and twice with dielectric-dependent PBE0, 6 runs (100 atoms): 369 to 970 s each on 16 vCPUs (AMD EPYC, Intel Xeon).", "melt and quench of the insulator on the channel with PET-MAD, 10 runs (277 atoms): 796 to 1,995 s each on 16 vCPUs (AMD EPYC).", "r²SCAN relaxation of the stack in our DFT code, 10 runs (367 atoms): 469 to 1,145 s each on 16 vCPUs (Intel Xeon)."]}